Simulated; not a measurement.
{"series": "A molecule breaks one of a surface atom's bonds (the etchant: X₂; the proton's relay: none; the surface: Ge(111), with one H on each top Ge atom; the site: 1; the bond: to *Ge (a back bond); the atom's end groups: X₃; the atom's bonds to the solid: 1; the earlier steps: 2 × HX)", "what_changes": "the halogen X", "about": "These values are gathered from the members' own records, and the series may have further members that aren't given here. A pair of members is compared in the methods that have both. The methods disagree on it if two put it in opposite orders, each by more than any stated margin, and it's otherwise too close to tell if one is within that margin. Signs are counted likewise. A percentage is null where the mean size is within the margin. Agreement between methods doesn't show that they're right.", "quantities": [{"quantity": "the reaction energy, in eV", "methods_and_checks": ["Plane-wave PAW DFT on slabs in VASP 6.6.1, with no zero-point terms. A learned potential proposed the structures, r²SCAN+rVV10 converged them, and any other method is a single point on those. Where 17 saddles from the same search were set against experiments, mostly for small molecules on silicon and metals, r²SCAN+rVV10's energy from the gas was off by 0.38 eV on average (70% of their mean size), and too low in 16. Against seven measured activation energies of eliminations from silanes, halodisilanes and germanes in the gas, r²SCAN+rVV10 with zero-point terms was off by 0.18 eV on average (8%), and missed our mark on the changes between like reactions (0.28 eV off, or about 100% of their mean size). On those molecules ωB97M-V (7%) and CCSD(T) (5%) met our marks. The highest step of one atom's removal didn't predict the measured activation energies of eight whole etches of Si and SiO₂, and missed our mark. Three of those, all by halogens or their atoms, had a stage for which no path to a stable product was found, and the other five were off by 0.8 eV on average (about 80%). These checks, and any counts of repeated searches, are from calculations in our DFT code, another code. The quickest 26 of 28 steps that were searched afresh in both codes had the same sort of outcome, though in one a search found only a part of the path. Their r²SCAN+rVV10 barriers and other energies differed by a mean 0.018 eV (under 2%), and by at most 0.05 eV but for two reaction energies (0.13 and 0.28 eV), whose searches probably found different products. The other 2 weren't compared. RPBE has no dispersion term, so can put a state that dispersion binds, as it does a large adsorbed molecule, far too high. The methods' agreement is therefore also counted without it."], "members": [{"member": "F", "note": "Its own record lists a doubt. A search for the etchant's first reaction there has a record of its own. Earlier steps left its group in a pit, and the value includes the relief of any strain there.", "r²SCAN+rVV10": -5.67, "HSE06-D3(BJ)": -5.57, "rev-vdW-DF2": -5.33, "RPBE": -5.72}, {"member": "Cl", "note": "Its own record lists a doubt. A search for the etchant's first reaction there has a record of its own. Earlier steps left its group in a pit, and the value includes the relief of any strain there.", "r²SCAN+rVV10": -2.44, "HSE06-D3(BJ)": -2.2, "rev-vdW-DF2": -2.07, "RPBE": -2.71}], "agreement": {"margin": 0.03, "all methods but RPBE": {"on_each_member's_sign": {"agree": 2, "disagree": 0}, "on_each_pair's_order": {"agree": 1, "disagree": 0}}, "all methods": {"on_each_member's_sign": {"agree": 2, "disagree": 0}, "on_each_pair's_order": {"agree": 1, "disagree": 0}}, "HSE06-D3(BJ) against r²SCAN+rVV10": {"on_each_member's_sign": {"agree": 2, "disagree": 0}, "on_each_pair's_order": {"agree": 1, "disagree": 0}, "mean_difference": 0.17, "mean_absolute_difference_as_percent_of_the_mean_size": 4.2, "mean_absolute_difference_in_changes_between_members_as_percent_of_their_mean_size": 4.3}, "rev-vdW-DF2 against r²SCAN+rVV10": {"on_each_member's_sign": {"agree": 2, "disagree": 0}, "on_each_pair's_order": {"agree": 1, "disagree": 0}, "mean_difference": 0.355, "mean_absolute_difference_as_percent_of_the_mean_size": 8.8, "mean_absolute_difference_in_changes_between_members_as_percent_of_their_mean_size": 0.9}, "RPBE against r²SCAN+rVV10": {"on_each_member's_sign": {"agree": 2, "disagree": 0}, "on_each_pair's_order": {"agree": 1, "disagree": 0}, "mean_difference": -0.16, "mean_absolute_difference_as_percent_of_the_mean_size": 3.9, "mean_absolute_difference_in_changes_between_members_as_percent_of_their_mean_size": 6.8}}}]}